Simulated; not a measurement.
{"formula": "Hg4TeSe2S", "space_group": "I-42m", "property": "band gap", "method": {"name": "HSE06, without phonons or spin–orbit coupling, but for the values that name the coupling", "program": "dft", "known_error": "In our tests HSE06 closed several narrow gaps, of up to 0.3 eV, and an optical one of 0.75 eV. A zero can also be false where the real crystal has a lower symmetry."}, "notes": ["The calculation keeps the crystal's symmetry, so it could miss a gap that needs orbitals or charges to order, or atoms to pair."], "caution": "The crystal's structure or ground state is in some doubt; see the notes after the results.", "structure": {"cell": {"a": 6.181, "c": 12.323}, "sites": [["Hg", "8i", 0.2331, 0.2331, 0.374], ["Te", "2a", 0, 0, 0], ["Se", "4d", 0, 0.5, 0.25], ["S", "2b", 0, 0, 0.5]], "relaxed_in": "r²SCAN+rVV10", "starting_structure": "a calculated one from the Alexandria database"}, "values": {"band_gap_eV": 0.0, "band_gap_with_spin_orbit_eV": 0.0}, "ground_state": {"method": "r²SCAN+rVV10", "program": "dft", "energy_above_hull_meV_per_atom": 30, "band_gap_eV": 0.0, "band_gap_with_spin_orbit_eV": 0.0, "magnetic_order": "none"}, "notes_on_the_results": {"notes": ["The bands touch, cross or nearly do, so any gap is under 0.05 eV.", "The band edges aren't followed once the gap has closed, so how far the bands overlap or have crossed is unknown.", "When HSE06 is made self-consistent with spin–orbit coupling, any gap is still under 0.05 eV.", "The remaining notes are on the crystal's structure and ground state.", "The ground state's bands, in r²SCAN+rVV10, touch or overlap only slightly, and that functional can close a real gap."]}, "run_times": {"this_property": ["HSE06 single point with band energies (8 atoms, 75 k-points, bands at 1 k-point): 64 s on 16 vCPUs (AMD EPYC).", "HSE06+SOC single point with band energies (8 atoms, 75 k-points, bands at 1 k-point): 3.4 min on 32 vCPUs (AMD EPYC).", "Together these used 2.1 vCPU-hours."]}}